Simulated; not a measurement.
{"material": "rutile TiO₂ with 1 Pb for Ti and 2 F for O in 16 formula units, in the lowest arrangement found, stress-free", "wanted": "its permittivity, soft modes and gap, as a capacitor's dielectric", "series": ["rutile TiO₂ with 1 M for Ti and 2 F for O in 16 formula units, in the lowest arrangement found, stress-free: M changes", "rutile TiO₂ with 1 Pb for Ti in 16 formula units, made neutral, in the lowest arrangement found, stress-free: what makes it neutral changes", "rutile TiO₂ with n times 1 Pb for Ti and 2 F for O, in the lowest arrangement found, stress-free: the share changes"], "method": "Plane-wave PAW DFT in VASP 6.6.1 (a patched build, r10), at 0 K and without spin, in a neutral periodic cell, Ti₁₅PbO₃₀F₂. It has a cutoff of 600 eV, mostly the GW potentials, a correction for Pulay stress, and 8 k-points, moved a quarter of a step off Γ. The learned potential PET-MAD relaxed all 88 distinct arrangements of the added and missing atoms. It then searched for distortions from 222 shaken starts, and PBEsol relaxed its lowest 6 minima and went on from the lowest. The arrangements had two searches, of which the second and longer favoured symmetric ones, and replaced the first only if PBEsol put it 3 meV per formula unit lower. Each functional relaxed the atoms and the lattice itself, and went on downhill wherever a vibration at Γ was unstable, alone or with a strain, whose stiffness was taken from the learned potential. So only distortions with this cell's period were tried. Force constants are by central differences: along all 141 directions in PBEsol, and along the soft and polar ones (21 in r²SCAN+rVV10 and 27 in the LDA) in the others, with PBEsol's between the rest. Optical permittivities and Born charges are by perturbation theory, which VASP doesn't have for meta-GGAs. So each permittivity that is labelled r²SCAN+rVV10 has that functional's structure and forces, but PBEsol's optical part and Born charges on that structure. For fields of 1 MV/cm, the atoms are relaxed at fixed strain under the field's forces on their zero-field Born charges, with the symmetry that the field leaves. Gaps are on a finer mesh through Γ. A hybrid's is for the r²SCAN+rVV10 structure, as PBEsol's gap there plus the hybrid's change from it on a coarse mesh. The dielectric-dependent hybrid is PBE0 with its share of exact exchange set to 1 over PBEsol's mean optical permittivity there.", "definitions": "Permittivities are relative and at fixed strain, for one domain with classical ions at 0 K, and have no part from moving walls, hopping defects or carriers. a, b and c are the conventional axes of the ideal rutile structure, as this cell deforms them. Where it shears them, values along a, b and c are along the three perpendicular directions that lie nearest to them. A mean is a third of the trace. A numerical range is for every force constant being 0.1 eV/Å² stiffer or softer, and a permittivity is given as over a value where a direction that carries a dipole is too flat to resolve. The permittivity between two fields is the change in electric displacement over the change in field, each applied to the relaxed cell. An axis's soft mode is the lowest transverse vibration that gives at least a tenth of the ions' permittivity along it, or else the one that gives most. Where several give about a tenth, a slight change in the forces can change which that is. A negative frequency is an imaginary one. A polar distortion is one that allows a polarisation which the ions on their ideal sites wouldn't, and may be only a dopant's off-centring. Shifts are from the nearest ideal sites, less the anions' mean shift. Their polarisation has no part from the electrons, and includes that of the atoms that move around a dopant or vacancy, which isn't ferroelectricity. Space groups hold within 0.012 Å, and coordinations are Hoppe's effective ones. A cell's framework is the bonds of the cations on Ti's sites, up to 1.3 times each one's mean length. The cell counts as its phase while it keeps most of the ideal framework's bonds, gains few others, and keeps roughly its shape, so it may be tilted, distorted, or rebuilt around a dopant.", "known_errors": ["Against measurements, where the first method is judged by marks that were set beforehand. In these checks alone, a cell with any polar distortion counts as having a 1/ε of 0, since none of the measured crystals is ferroelectric.", "1/ε of rutile, anatase, SnO₂ and GeO₂ at room temperature, in r²SCAN+rVV10, PBEsol and the LDA: 7 values are off by a mean 27%, 31% and 21%, or with signs −23%, −31% and −19% (mark 20%). That misses.", "1/ε of rutile, titanates and BaZrO₃ under 50 K, in r²SCAN+rVV10, PBEsol and the LDA: 6 values are off by a mean 32%, 49% and 31%, or with signs −27%, −49% and −2.7% (mark 20%). That misses.", "1/ε between undoped oxides or their axes, in r²SCAN+rVV10, PBEsol and the LDA: 20 changes are off by 23%, 24% and 26% of their mean size (mark 50%); the sign is right in 20, 20 and 20 of 20 (mark 80%). That passes. Scored again afterwards, with each polar cell's own permittivity: 20 changes are off by 24%, 26% and 26% of their mean size; the sign is right in 20, 19 and 20 of 20.", "1/ε with doping or alloying, in rutile, perovskites and MgO, where Al in rutile has only a sign, in r²SCAN+rVV10, PBEsol and the LDA: 7 changes are off by 132%, 122% and 136% of their mean size (mark 50%); the sign is right in 8, 5 and 7 of 10 (mark 80%). That misses. Scored again afterwards, with each polar cell's own permittivity: 7 changes are off by 62%, 72% and 63% of their mean size; the sign is right in 8, 6 and 7 of 10.", "SrTiO₃'s permittivity between ±1 MV/cm at room temperature, from a fit that is probably extrapolated, and which of two directions in rutile a field lowers more, in r²SCAN+rVV10, PBEsol and the LDA: 1 value is off by 39%, 54% and 17%, or with signs 39%, 54% and 17% (mark 30%); the sign is right in 1, 1 and 1 of 1 (mark 100%). That misses.", "Undoped oxides' soft modes at room temperature, in r²SCAN+rVV10, PBEsol and the LDA: 11 values are off by a mean 17%, 27% and 15%, or with signs −14%, −27% and −9% (mark 15%). That misses.", "Undoped oxides' lattice constants at room temperature, in r²SCAN+rVV10, PBEsol and the LDA: 12 values are off by a mean 0.2%, 0.3% and 1.2%, or with signs −0.2%, −0.3% and −1.2% (mark 0.5%). That passes.", "Undoped oxides' optical permittivity, which for the first method is PBEsol's on its structure, in r²SCAN+rVV10, PBEsol and the LDA: 7 values are off by a mean 15%, 16% and 15%, or with signs 15%, 16% and 15% (mark 10%). That misses.", "Undoped oxides' gaps, mostly optical ones, in HSE06, the dielectric-dependent hybrid, r²SCAN+rVV10, PBEsol and the LDA: 18 values are off by a mean 8%, 6%, 29%, 42% and 40%, or with signs −2.6%, 3.0%, −29%, −42% and −40% (mark 10%); 11 changes are off by 38%, 20%, 38%, 48% and 43% of their mean size (mark 50%); the sign is right in 10, 11, 10, 9 and 10 of 11 (mark 80%). That passes.", "Undoped rutile TiO₂ is much too soft here. Its permittivity in r²SCAN+rVV10 is about 270 along a and 440 along c, against a measured 90 and 167 at room temperature, and 115 and 251 at 4 K (Samara and Peercy). So it probably turns polar too readily with strain or dopants. In PBEsol even the stress-free crystal distorts, by its vibration at (½, ½, ¼), which the real one doesn't.", "A ferroelectric cell's permittivity is that of one frozen domain. So a dopant or strain that makes it more polar can lower it here, and yet raise it at room temperature, by bringing the Curie point nearer. No such permittivity has a check against measurements.", "A finer k-mesh moved a soft mode's force constant by up to 0.1 eV/Å² in rutile, anatase and SrTiO₃, which is about 3% of a permittivity of 100, and 30% of one of 1,000. Equivalent axes can differ by as much. Four cases were repeated whole on finer meshes, which moved their gaps by under 1%.", "In the first 63 repeats in Quantum ESPRESSO, with other potentials, PBEsol's 1/ε differed by a median 3%. Soft crystals differed more: KTaO₃'s permittivity was about 330 here and 2,500 there, and BaO's 109 and 75.", "A doped cell is one arrangement, and not an average over them. So the arrangement, and the cell's shape, can decide the sign of a change, and of a trend with the share.", "The learned potential slightly favours polar forms. Of the first 135 cells that were searched again from another seed, two ended lower, by 1 and 4 meV per formula unit. "], "doubts": ["Some of these results are doubtful; see the notes after them."], "static_permittivity_along_a_b_c": {"r²SCAN+rVV10": [138, 138, 245], "PBEsol": [169, 169, 351], "LDA": [120, 120, 212]}, "mean_static_permittivity": {"r²SCAN+rVV10": 174, "PBEsol": 229, "LDA": 151}, "principal_static_permittivities": {"r²SCAN+rVV10": [77.2, 197, 247], "PBEsol": [60.7, 263, 364], "LDA": [88.8, 151, 213]}, "optical_permittivity_along_a_b_c": {"PBEsol on the r²SCAN+rVV10 structure": [7.08, 7.08, 8.34], "PBEsol": [6.99, 6.99, 8.29], "LDA": [7.37, 7.37, 8.62]}, "along c (the most polarisable axis in PBEsol)": {"static_permittivity's_numerical_range": {"r²SCAN+rVV10": [221, 280], "PBEsol": [295, 446], "LDA": [196, 235]}, "permittivity_between_fields_of_±1_MV_per_cm": {"r²SCAN+rVV10": 186, "PBEsol": 230, "LDA": 171}, "polarisation_gained_in_each_field_uC_per_cm2": {"r²SCAN+rVV10": [16.37, 16.37], "PBEsol": [20.25, 20.25], "LDA": [15.02, 15.02]}, "energy_stored_in_each_field_J_per_cm3": {"r²SCAN+rVV10": [7.25, 7.25], "PBEsol": [8.17, 8.17], "LDA": [6.82, 6.82]}}, "soft_mode_along_a_b_c_per_cm": {"r²SCAN+rVV10": [66, 66, 66], "PBEsol": [55, 55, 38], "LDA": [65, 65, 73]}, "its_share_of_the_ions'_permittivity": {"r²SCAN+rVV10": [0.14, 0.14, 0.38], "PBEsol": [0.34, 0.34, 0.19], "LDA": [0.11, 0.11, 0.48]}, "the_cell's_lowest_and_highest_optical_vibration_per_cm": {"PBEsol": [38, 810]}, "gap_eV": {"r²SCAN+rVV10": 1.05, "PBEsol": 0.97, "LDA": 0.75, "HSE06": 1.82, "dielectric-dependent hybrid": 1.78}, "dielectric-dependent_hybrid's_share_of_exact_exchange": 0.133, "space_group": {"r²SCAN+rVV10": "C2, whose arrangement is itself polar", "PBEsol": "C2, whose arrangement is itself polar", "LDA": "C2, barely polar"}, "a_b_c_A": {"r²SCAN+rVV10": [4.645, 4.645, 3.011], "PBEsol": [4.658, 4.658, 3.0], "LDA": [4.606, 4.606, 2.979]}, "angles_deg": {"r²SCAN+rVV10": [90.0, 90.0, 88.3], "PBEsol": [90.0, 90.0, 88.1], "LDA": [90.0, 90.0, 88.5]}, "volume_per_formula_unit_A3": {"r²SCAN+rVV10": 32.47, "PBEsol": 32.53, "LDA": 31.59}, "mean_polar_shift_of_Ti_along_a_b_c_A": {"r²SCAN+rVV10": [0.004, 0.004, 0.0], "PBEsol": [0.007, 0.007, 0.0], "LDA": [-0.001, -0.001, 0.0]}, "polarisation_of_the_ions'_shifts_by_formal_charges_uC_per_cm2": {"r²SCAN+rVV10": 1.7, "PBEsol": 2.5, "LDA": 0.3}, "what_explains_them_in_r²SCAN+rVV10": {"by_element": {"Ti": {"mean_bond_A": 1.945, "shortest_bond_A": 1.818, "coordination": 5.6, "largest_shift_A": 0.19, "mean_PBEsol_born_charge_along_a_b_c_e": [5.88, 5.88, 7.17]}, "Pb": {"mean_bond_A": 2.326, "shortest_bond_A": 2.301, "coordination": 6.0, "largest_shift_A": 0.07, "mean_PBEsol_born_charge_along_a_b_c_e": [3.33, 3.33, 4.38]}, "O": {"largest_shift_A": 0.39, "mean_PBEsol_born_charge_along_a_b_c_e": [-2.93, -2.93, -3.61]}, "F": {"largest_shift_A": 0.13, "mean_PBEsol_born_charge_along_a_b_c_e": [-1.75, -1.75, -1.72]}}, "framework's_bonds": {"ideal": 96, "lost": 0, "new": 0}, "valence_edge": {"over_the_mean_potential_at_the_oxygen_cores_eV": 123.96, "elements'_shares": {"O": 0.42, "Pb": 0.34, "Ti": 0.23}}, "conduction_edge": {"over_the_mean_potential_at_the_oxygen_cores_eV": 125.02, "elements'_shares": {"Ti": 0.95, "O": 0.05}}}, "changes": {"from": "rutile TiO₂, stress-free", "1000 over the mean static permittivity": {"r²SCAN+rVV10": 2.7, "PBEsol": 2.3, "LDA": 2.5, "methods_agree_on_the_sign": "yes"}, "the permittivity between fields of ±1 MV/cm along the most polarisable axis": {"r²SCAN+rVV10": -118.0, "PBEsol": -185.0, "LDA": -101.0, "methods_agree_on_the_sign": "yes"}, "the gap, in eV": {"r²SCAN+rVV10": -1.16, "PBEsol": -0.9, "LDA": -1.09, "HSE06": -1.58, "dielectric-dependent hybrid": -1.22, "methods_agree_on_the_sign": "yes"}}, "r²SCAN+rVV10_structure": {"cell_A": [[4.716, 4.715, 6.023], [4.715, 4.716, -6.023], [-4.574, 4.574, -6.023]], "fractional_positions": {"Ti": "0.1226 0.3693 0.0033; 0.0124 0.0093 0.9975; 0.3863 0.1411 0.0019; 0.1233 0.8725 0.4968; 0.0099 0.5099 0.5000; 0.3725 0.6233 0.5032; 0.2338 0.2453 0.5025; 0.6094 0.3779 0.5027; 0.8779 0.1094 0.4973; 0.2354 0.7354 0.0000; 0.6411 0.8863 0.9981; 0.5093 0.5124 0.0025; 0.8693 0.6226 0.9967; 0.7541 0.2541 0.0000; 0.7453 0.7338 0.4975", "Pb": "0.5050 0.0050 0.5000", "O": "0.0952 0.0928 0.4988; 0.2181 0.2797 0.7001; 0.4499 0.0425 0.7175; 0.0190 0.4781 0.3022; 0.0991 0.5991 0.0000; 0.2364 0.2603 0.2853; 0.1614 0.1467 0.0148; 0.3548 0.3363 0.0197; 0.6014 0.1014 0.0000; 0.0334 0.9755 0.8067; 0.2759 0.7178 0.8068; 0.1486 0.6486 0.5000; 0.3307 0.8307 0.5000; 0.5236 0.4702 0.8065; 0.2178 0.7759 0.1932; 0.4048 0.3996 0.5014; 0.5928 0.5952 0.5012; 0.7841 0.2252 0.8061; 0.4755 0.5334 0.1933; 0.6775 0.1775 0.5000; 0.7252 0.2841 0.1939; 0.9702 0.0236 0.1935; 0.7603 0.7364 0.7147; 0.9781 0.5190 0.6978; 0.5425 0.9499 0.2825; 0.7797 0.7181 0.2999; 0.6467 0.6614 0.9852; 0.8363 0.8548 0.9803; 0.8982 0.3982 0.0000; 0.8996 0.9048 0.4986", "F": "0.8570 0.3570 0.5000; 0.3984 0.8984 0.0000"}}, "notes_on_the_results": {"doubts": ["In PBEsol a vibration that carries a dipole is so soft that the static permittivity along c (the most polarisable axis in PBEsol) is uncertain by more than 20%.", "In r²SCAN+rVV10 and PBEsol the cell is polar, so its permittivity may be a frozen ferroelectric's, and far from that at room temperature.", "In PBEsol and the LDA the gap is under 1 eV, where a functional's error in it weighs heavily on the permittivity."]}, "run_times": ["a search with the learned potential PET-MAD, 3 runs (48 atoms): 317 to 520 s each on 16 vCPUs (AMD EPYC, Intel Xeon).", "a search with the learned potential PET-MAD, 3 runs (48 atoms): 317 to 532 s each on 32 vCPUs (AMD EPYC, Intel Xeon).", "PBEsol relaxation in VASP, 18 runs (48 atoms): 96 to 1,311 s each on 32 vCPUs (AMD EPYC, Intel Xeon).", "PBEsol forces on displaced atoms in VASP, 15 runs (48 atoms): 1,871 to 3,618 s each on 32 vCPUs (AMD EPYC, Intel Xeon).", "r²SCAN+rVV10 relaxation in VASP, 4 runs (48 atoms): 447 to 1,930 s each on 32 vCPUs (AMD EPYC, Intel Xeon).", "PBEsol permittivity and Born charges by perturbation theory in VASP, 3 runs (48 atoms): 2,221 to 4,495 s each on 32 vCPUs (AMD EPYC, Intel Xeon).", "r²SCAN+rVV10 forces on displaced atoms in VASP, 13 runs (48 atoms): 1,404 to 3,227 s each on 32 vCPUs (AMD EPYC, Intel Xeon).", "r²SCAN+rVV10 relaxation under constant forces in VASP, 2 runs (48 atoms): 2,493 to 3,465 s each on 32 vCPUs (AMD EPYC, Intel Xeon).", "r²SCAN+rVV10 levels on a fine mesh in VASP (48 atoms): 1,231 s on 32 vCPUs (AMD EPYC).", "PBEsol relaxation under constant forces in VASP, 2 runs (48 atoms): 788 to 1,268 s each on 32 vCPUs (AMD EPYC, Intel Xeon).", "PBEsol levels on a fine mesh in VASP, 4 runs (48 atoms): 908 to 1,689 s each on 32 vCPUs (AMD EPYC, Intel Xeon).", "LDA relaxation in VASP, 3 runs (48 atoms): 387 to 1,204 s each on 32 vCPUs (AMD EPYC, Intel Xeon).", "LDA forces on displaced atoms in VASP, 7 runs (48 atoms): 288 to 3,186 s each on 32 vCPUs (AMD EPYC, Intel Xeon).", "LDA permittivity and Born charges by perturbation theory in VASP (48 atoms): 3,503 s on 32 vCPUs (Intel Xeon).", "LDA relaxation under constant forces in VASP, 2 runs (48 atoms): 488 to 1,339 s each on 32 vCPUs (AMD EPYC, Intel Xeon).", "LDA levels on a fine mesh in VASP (48 atoms): 760 s on 32 vCPUs (Intel Xeon).", "HSE06 single point in VASP, 3 runs (48 atoms): 1,445 to 2,125 s each on 32 vCPUs (AMD EPYC, Intel Xeon).", "dielectric-dependent hybrid single point in VASP (48 atoms): 1,735 s on 32 vCPUs (AMD EPYC)."]}